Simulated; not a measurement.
{"material": "amorphous Ta₀.₇La₀.₃O₂.₂ on 4H-SiC", "family": "amorphous insulators on GaN and silicon carbide", "design": {"channel": "4H-SiC", "host": "Ta", "guest": "La", "share": 0.3, "nitrogen": 0}, "what": "one periodic stack of amorphous Ta₀.₇La₀.₃O₂.₂ and 4H-SiC(0001), with two interfaces", "formula": "La9Ta21C120H24O78Si120", "method": "Quenched from the melt with the learned potential PET-MAD, and partly relaxed in r²SCAN with the channel's inner planes held. The barriers use this stack's line-up, HSE06 edges for the channel, and dielectric-dependent PBE0 edges for the vibrating glass. The channel is two mirrored halves, whose backs are capped with hydrogen and face each other across a gap.", "check_against_measurements": {"summary": "Barriers for holes were compared with 18 photoemission values from three groups, mostly of simple oxides on GaN. A change of insulator within one group's values was 0.63 eV off, against 1.03 eV for predicting no change, but among the metal oxides alone it was hardly better than predicting no change. Barriers for electrons failed the same check (1.6 eV off, no better than no change), and oxynitrides, the interface's own dipole and the other properties are unchecked.", "properties": {"barrier for holes": {"bar": "missed, with an error in a change of 0.63 eV, where 0.5 was allowed and predicting no change gives 1.03", "least_change_taken_as_resolved": "0.65 eV"}}, "failed": {"barrier for electrons": "an error in a change of 1.63 eV, against a bar of 0.50 and 1.60 for predicting no change"}}, "caveats": ["The hybrid's gaps of these glasses can miss those of real films by about 2 eV either way. Silica's is 9.9 eV against a measured 8.9 (Afanas'ev and Stesmans, 2000), and MgO's barriers on GaN are 2.3 eV for holes and 0.1 for electrons, against a measured 1.2 and 2.8 (Supardan and colleagues, 2019)."], "caution": "Some of these results are doubtful; see the notes after them.", "quench_ps": 13.8, "barriers_ev": {"electrons": 0.287, "holes": 2.301}, "r2scan_gap_at_one_k_point_ev": 2.461, "largest_force_left_ev_angstrom": 0.36, "structure_from_learned_potential": {"lattice_angstrom": [[9.228, 5.328, 0.0], [-9.228, 5.328, 0.0], [0.0, 0.0, 46.462]], "sites_fractional": [["Si", 0.9969, 0.5, 0.5913], ["Si", 0.1618, 0.8295, 0.5909], ["Si", 0.0047, 0.003, 0.5901], ["Si", 0.1677, 0.3319, 0.5919], ["Si", 0.3307, 0.6656, 0.5926], ["Si", 0.3383, 0.1713, 0.5895], ["Si", 0.5012, 0.502, 0.5883], ["Si", 0.6654, 0.8342, 0.5914], ["Si", 0.5006, 0.002, 0.59], ["Si", 0.6656, 0.3364, 0.5882], ["Si", 0.833, 0.6693, 0.5889], ["Si", 0.8314, 0.1708, 0.5899], ["C", 0.1647, 0.6651, 0.5774], ["C", 0.3306, 0.9991, 0.5774], ["C", 0.1695, 0.1686, 0.5765], ["C", 0.3319, 0.5005, 0.5775], ["C", 0.498, 0.8324, 0.5773], ["C", 0.5006, 0.3352, 0.575], ["C", 0.6669, 0.6696, 0.5761], ["C", 0.8351, 0.0032, 0.5778], ["C", 0.6662, 0.1691, 0.5758], ["C", 0.8336, 0.5017, 0.576], ["C", 0.0004, 0.8356, 0.5762], ["C", 0.0013, 0.3352, 0.5777], ["Si", 0.1664, 0.6663, 0.5364], ["Si", 0.3323, 0.9994, 0.5361], ["Si", 0.1671, 0.1671, 0.5358], ["Si", 0.3325, 0.5003, 0.5363], ["Si", 0.4991, 0.8325, 0.5364], ["Si", 0.4999, 0.3334, 0.535], ["Si", 0.6666, 0.6675, 0.5356], ["Si", 0.8335, 0.0006, 0.5363], ["Si", 0.6666, 0.1669, 0.5354], ["Si", 0.8338, 0.5003, 0.5355], ["Si", 0.0003, 0.834, 0.5356], ["Si", 0.0006, 0.334, 0.5363], ["C", 0.1667, 0.5, 0.5222], ["C", 0.3333, 0.8333, 0.5222], ["C", 0.1667, 1.0, 0.5222], ["C", 0.3333, 0.3333, 0.5222], ["C", 0.5, 0.6667, 0.5222], ["C", 0.5, 0.1667, 0.5222], ["C", 0.6667, 0.5, 0.5222], ["C", 0.8333, 0.8333, 0.5222], ["C", 0.6667, 1.0, 0.5222], ["C", 0.8333, 0.3333, 0.5222], ["C", 0.0, 0.6667, 0.5222], ["C", 0.0, 0.1667, 0.5222], ["Si", 0.1667, 0.5, 0.4814], ["Si", 0.3333, 0.8333, 0.4814], ["Si", 0.1667, 1.0, 0.4814], ["Si", 0.3333, 0.3333, 0.4814], ["Si", 0.5, 0.6667, 0.4814], ["Si", 0.5, 0.1667, 0.4814], ["Si", 0.6667, 0.5, 0.4814], ["Si", 0.8333, 0.8333, 0.4814], ["Si", 0.6667, 1.0, 0.4814], ["Si", 0.8333, 0.3333, 0.4814], ["Si", 0.0, 0.6667, 0.4814], ["Si", 0.0, 0.1667, 0.4814], ["C", 0.1667, 0.6667, 0.4679], ["C", 0.3333, 0.0, 0.4679], ["C", 0.1667, 0.1667, 0.4679], ["C", 0.3333, 0.5, 0.4679], ["C", 0.5, 0.8333, 0.4679], ["C", 0.5, 0.3333, 0.4679], ["C", 0.6667, 0.6667, 0.4679], ["C", 0.8333, 0.0, 0.4679], ["C", 0.6667, 0.1667, 0.4679], ["C", 0.8333, 0.5, 0.4679], ["C", 0.0, 0.8333, 0.4679], ["C", 0.0, 0.3333, 0.4679], ["Si", 0.1667, 0.6667, 0.4272], ["Si", 0.3333, 0.0, 0.4272], ["Si", 0.1667, 0.1667, 0.4272], ["Si", 0.3333, 0.5, 0.4272], ["Si", 0.5, 0.8333, 0.4272], ["Si", 0.5, 0.3333, 0.4272], ["Si", 0.6667, 0.6667, 0.4272], ["Si", 0.8333, 0.0, 0.4272], ["Si", 0.6667, 0.1667, 0.4272], ["Si", 0.8333, 0.5, 0.4272], ["Si", 0.0, 0.8333, 0.4272], ["Si", 0.0, 0.3333, 0.4272], ["C", 1.0, 0.5, 0.4138], ["C", 0.1667, 0.8333, 0.4138], ["C", 0.0, 0.0, 0.4138], ["C", 0.1667, 0.3333, 0.4138], ["C", 0.3333, 0.6667, 0.4138], ["C", 0.3333, 0.1667, 0.4138], ["C", 0.5, 0.5, 0.4138], ["C", 0.6667, 0.8333, 0.4138], ["C", 0.5, 1.0, 0.4138], ["C", 0.6667, 0.3333, 0.4138], ["C", 0.8333, 0.6667, 0.4138], ["C", 0.8333, 0.1667, 0.4138], ["Si", 1.0, 0.5, 0.373], ["Si", 0.1667, 0.8333, 0.373], ["Si", 0.0, 0.0, 0.373], ["Si", 0.1667, 0.3333, 0.373], ["Si", 0.3333, 0.6667, 0.373], ["Si", 0.3333, 0.1667, 0.373], ["Si", 0.5, 0.5, 0.373], ["Si", 0.6667, 0.8333, 0.373], ["Si", 0.5, 1.0, 0.373], ["Si", 0.6667, 0.3333, 0.373], ["Si", 0.8333, 0.6667, 0.373], ["Si", 0.8333, 0.1667, 0.373], ["C", 0.1667, 0.6667, 0.3595], ["C", 0.3333, 0.0, 0.3595], ["C", 0.1667, 0.1667, 0.3595], ["C", 0.3333, 0.5, 0.3595], ["C", 0.5, 0.8333, 0.3595], ["C", 0.5, 0.3333, 0.3595], ["C", 0.6667, 0.6667, 0.3595], ["C", 0.8333, 0.0, 0.3595], ["C", 0.6667, 0.1667, 0.3595], ["C", 0.8333, 0.5, 0.3595], ["C", 0.0, 0.8333, 0.3595], ["C", 0.0, 0.3333, 0.3595], ["H", 0.1667, 0.6667, 0.3364], ["H", 0.3333, 0.0, 0.3364], ["H", 0.1667, 0.1667, 0.3364], ["H", 0.3333, 0.5, 0.3364], ["H", 0.5, 0.8333, 0.3364], ["H", 0.5, 0.3333, 0.3364], ["H", 0.6667, 0.6667, 0.3364], ["H", 0.8333, 0.0, 0.3364], ["H", 0.6667, 0.1667, 0.3364], ["H", 0.8333, 0.5, 0.3364], ["H", 0.0, 0.8333, 0.3364], ["H", 0.0, 0.3333, 0.3364], ["Si", 0.0021, 0.4979, 0.0005], ["Si", 0.1698, 0.8337, 0.0003], ["Si", 0.9961, 0.0037, 0.9978], ["Si", 0.1682, 0.3332, 0.9983], ["Si", 0.3376, 0.6686, 0.0001], ["Si", 0.3317, 0.1646, 0.9994], ["Si", 0.5014, 0.5043, 0.9988], ["Si", 0.6677, 0.8353, 0.0043], ["Si", 0.4995, 0.9999, 0.0005], ["Si", 0.6647, 0.3358, 0.9996], ["Si", 0.8325, 0.6644, 0.9988], ["Si", 0.8339, 0.1684, 0.9995], ["C", 0.1684, 0.666, 0.0133], ["C", 0.3342, 0.0002, 0.014], ["C", 0.1648, 0.1653, 0.0127], ["C", 0.3349, 0.5012, 0.0127], ["C", 0.4994, 0.8349, 0.0149], ["C", 0.4986, 0.3357, 0.0127], ["C", 0.668, 0.6659, 0.014], ["C", 0.8344, 0.0036, 0.0143], ["C", 0.6662, 0.1685, 0.0123], ["C", 0.8348, 0.4997, 0.0131], ["C", 0.9999, 0.835, 0.011], ["C", 0.0011, 0.3323, 0.0133], ["Si", 0.1671, 0.6663, 0.0542], ["Si", 0.3334, 0.0001, 0.0543], ["Si", 0.1659, 0.1662, 0.0535], ["Si", 0.3336, 0.4999, 0.0537], ["Si", 0.4992, 0.8335, 0.055], ["Si", 0.4994, 0.334, 0.0537], ["Si", 0.6667, 0.6655, 0.0545], ["Si", 0.8346, 0.0016, 0.0546], ["Si", 0.6666, 0.1672, 0.0538], ["Si", 0.8335, 0.4999, 0.054], ["Si", 0.9999, 0.834, 0.0532], ["Si", 0.0004, 0.3328, 0.054], ["C", 0.1667, 0.5, 0.0676], ["C", 0.3333, 0.8333, 0.0676], ["C", 0.1667, 1.0, 0.0676], ["C", 0.3333, 0.3333, 0.0676], ["C", 0.5, 0.6667, 0.0676], ["C", 0.5, 0.1667, 0.0676], ["C", 0.6667, 0.5, 0.0676], ["C", 0.8333, 0.8333, 0.0676], ["C", 0.6667, 1.0, 0.0676], ["C", 0.8333, 0.3333, 0.0676], ["C", 0.0, 0.6667, 0.0676], ["C", 0.0, 0.1667, 0.0676], ["Si", 0.1667, 0.5, 0.1084], ["Si", 0.3333, 0.8333, 0.1084], ["Si", 0.1667, 1.0, 0.1084], ["Si", 0.3333, 0.3333, 0.1084], ["Si", 0.5, 0.6667, 0.1084], ["Si", 0.5, 0.1667, 0.1084], ["Si", 0.6667, 0.5, 0.1084], ["Si", 0.8333, 0.8333, 0.1084], ["Si", 0.6667, 1.0, 0.1084], ["Si", 0.8333, 0.3333, 0.1084], ["Si", 0.0, 0.6667, 0.1084], ["Si", 0.0, 0.1667, 0.1084], ["C", 0.1667, 0.6667, 0.122], ["C", 0.3333, 0.0, 0.122], ["C", 0.1667, 0.1667, 0.122], ["C", 0.3333, 0.5, 0.122], ["C", 0.5, 0.8333, 0.122], ["C", 0.5, 0.3333, 0.122], ["C", 0.6667, 0.6667, 0.122], ["C", 0.8333, 0.0, 0.122], ["C", 0.6667, 0.1667, 0.122], ["C", 0.8333, 0.5, 0.122], ["C", 0.0, 0.8333, 0.122], ["C", 0.0, 0.3333, 0.122], ["Si", 0.1667, 0.6667, 0.1626], ["Si", 0.3333, 0.0, 0.1626], ["Si", 0.1667, 0.1667, 0.1626], ["Si", 0.3333, 0.5, 0.1626], ["Si", 0.5, 0.8333, 0.1626], ["Si", 0.5, 0.3333, 0.1626], ["Si", 0.6667, 0.6667, 0.1626], ["Si", 0.8333, 0.0, 0.1626], ["Si", 0.6667, 0.1667, 0.1626], ["Si", 0.8333, 0.5, 0.1626], ["Si", 0.0, 0.8333, 0.1626], ["Si", 0.0, 0.3333, 0.1626], ["C", 1.0, 0.5, 0.176], ["C", 0.1667, 0.8333, 0.176], ["C", 0.0, 0.0, 0.176], ["C", 0.1667, 0.3333, 0.176], ["C", 0.3333, 0.6667, 0.176], ["C", 0.3333, 0.1667, 0.176], ["C", 0.5, 0.5, 0.176], ["C", 0.6667, 0.8333, 0.176], ["C", 0.5, 1.0, 0.176], ["C", 0.6667, 0.3333, 0.176], ["C", 0.8333, 0.6667, 0.176], ["C", 0.8333, 0.1667, 0.176], ["Si", 1.0, 0.5, 0.2168], ["Si", 0.1667, 0.8333, 0.2168], ["Si", 0.0, 0.0, 0.2168], ["Si", 0.1667, 0.3333, 0.2168], ["Si", 0.3333, 0.6667, 0.2168], ["Si", 0.3333, 0.1667, 0.2168], ["Si", 0.5, 0.5, 0.2168], ["Si", 0.6667, 0.8333, 0.2168], ["Si", 0.5, 1.0, 0.2168], ["Si", 0.6667, 0.3333, 0.2168], ["Si", 0.8333, 0.6667, 0.2168], ["Si", 0.8333, 0.1667, 0.2168], ["C", 0.1667, 0.6667, 0.2303], ["C", 0.3333, 0.0, 0.2303], ["C", 0.1667, 0.1667, 0.2303], ["C", 0.3333, 0.5, 0.2303], ["C", 0.5, 0.8333, 0.2303], ["C", 0.5, 0.3333, 0.2303], ["C", 0.6667, 0.6667, 0.2303], ["C", 0.8333, 0.0, 0.2303], ["C", 0.6667, 0.1667, 0.2303], ["C", 0.8333, 0.5, 0.2303], ["C", 0.0, 0.8333, 0.2303], ["C", 0.0, 0.3333, 0.2303], ["H", 0.1667, 0.6667, 0.2534], ["H", 0.3333, 0.0, 0.2534], ["H", 0.1667, 0.1667, 0.2534], ["H", 0.3333, 0.5, 0.2534], ["H", 0.5, 0.8333, 0.2534], ["H", 0.5, 0.3333, 0.2534], ["H", 0.6667, 0.6667, 0.2534], ["H", 0.8333, 0.0, 0.2534], ["H", 0.6667, 0.1667, 0.2534], ["H", 0.8333, 0.5, 0.2534], ["H", 0.0, 0.8333, 0.2534], ["H", 0.0, 0.3333, 0.2534], ["O", 0.3011, 0.2638, 0.8745], ["O", 0.9217, 0.9455, 0.8603], ["Ta", 0.5258, 0.3821, 0.6532], ["O", 0.4976, 0.9929, 0.8004], ["Ta", 0.0317, 0.9332, 0.7907], ["O", 0.0334, 0.1293, 0.9083], ["O", 0.6598, 0.3511, 0.9644], ["O", 0.9374, 0.3316, 0.6768], ["O", 0.2712, 0.7488, 0.7474], ["O", 0.1569, 0.6919, 0.9166], ["O", 0.449, 0.7736, 0.9157], ["Ta", 0.3853, 0.6497, 0.7335], ["O", 0.5281, 0.3697, 0.9104], ["O", 0.8199, 0.1813, 0.8408], ["Ta", 0.2102, 0.8308, 0.8779], ["O", 0.6951, 0.1171, 0.741], ["O", 0.8455, 0.6747, 0.6238], ["O", 0.9401, 0.4614, 0.756], ["O", 0.5103, 0.493, 0.6232], ["Ta", 0.3371, 0.803, 0.7876], ["O", 0.8344, 0.167, 0.964], ["O", 0.8206, 0.1842, 0.6255], ["La", 0.8221, 0.9938, 0.6595], ["O", 0.3253, 0.5095, 0.7718], ["O", 0.3552, 0.1923, 0.6251], ["O", 0.0262, 0.0127, 0.6259], ["Ta", 0.7151, 0.6855, 0.7057], ["O", 0.08, 0.9585, 0.7521], ["O", 0.911, 0.7658, 0.6818], ["Ta", 0.4836, 0.7395, 0.8556], ["O", 0.7076, 0.561, 0.864], ["La", 0.142, 0.8517, 0.7177], ["Ta", 0.1198, 0.4586, 0.7699], ["La", 0.3683, 0.8664, 0.6588], ["O", 0.0587, 0.1496, 0.6779], ["O", 0.0094, 0.4914, 0.965], ["Ta", 0.7832, 0.2992, 0.6547], ["O", 0.6818, 0.469, 0.7835], ["Ta", 0.5666, 0.7234, 0.9378], ["O", 0.5862, 0.2601, 0.6743], ["Ta", 0.6874, 0.4916, 0.9356], ["O", 0.5579, 0.6134, 0.7342], ["Ta", 0.5993, 0.1436, 0.7109], ["O", 0.571, 0.9433, 0.8657], ["O", 0.6595, 0.3416, 0.6239], ["La", 0.7519, 0.0701, 0.7865], ["O", 0.6342, 0.3289, 0.7282], ["O", 0.504, 0.011, 0.6245], ["O", 0.4132, 0.9956, 0.7113], ["O", 0.6825, 0.1011, 0.6781], ["Ta", 0.1851, 0.1313, 0.6543], ["La", 0.3935, 0.1345, 0.8171], ["O", 0.7246, 0.8562, 0.7016], ["O", 0.3602, 0.686, 0.9644], ["Ta", 0.0162, 0.5019, 0.9247], ["O", 0.1254, 0.6843, 0.6777], ["O", 0.6072, 0.5507, 0.6772], ["O", 0.327, 0.9573, 0.9095], ["O", 0.487, 0.9827, 0.9647], ["O", 0.6636, 0.8367, 0.9695], ["O", 0.9723, 0.0136, 0.9626], ["Ta", 0.9689, 0.6686, 0.6536], ["O", 0.8397, 0.6587, 0.7345], ["O", 0.7299, 0.9, 0.9194], ["O", 0.6603, 0.643, 0.9178], ["O", 0.2207, 0.8935, 0.7924], ["O", 0.2723, 0.9775, 0.8524], ["Ta", 0.7758, 0.4742, 0.7509], ["O", 0.318, 0.6591, 0.628], ["O", 0.3305, 0.1559, 0.9649], ["O", 0.7863, 0.1667, 0.9037], ["O", 0.0731, 0.3983, 0.9042], ["La", 0.2743, 0.257, 0.9293], ["O", 0.816, 0.6428, 0.9639], ["O", 0.4494, 0.5625, 0.8726], ["O", 0.8345, 0.4803, 0.9142], ["La", 0.0634, 0.1862, 0.858], ["O", 0.6715, 0.8385, 0.626], ["La", 0.5598, 0.6127, 0.7919], ["O", 0.1435, 0.8086, 0.6264], ["O", 0.1676, 0.3176, 0.627], ["O", 0.5048, 0.7937, 0.7649], ["O", 0.5779, 0.2378, 0.8608], ["O", 0.6613, 0.755, 0.8393], ["Ta", 0.8509, 0.7523, 0.8516], ["O", 0.2149, 0.9977, 0.674], ["O", 0.395, 0.6919, 0.6947], ["O", 0.978, 0.4939, 0.6272], ["Ta", 0.3406, 0.8457, 0.9402], ["O", 0.0097, 0.2807, 0.786], ["O", 0.1878, 0.4856, 0.728], ["Ta", 0.6871, 0.1443, 0.8695], ["O", 0.4708, 0.3928, 0.827], ["O", 0.1736, 0.3341, 0.9638], ["La", 0.1828, 0.4657, 0.6678], ["O", 0.8532, 0.9288, 0.7867], ["O", 0.3452, 0.3181, 0.6708], ["Ta", 0.5019, 0.4092, 0.867], ["O", 0.1633, 0.6084, 0.7967], ["O", 0.8219, 0.4905, 0.6685], ["O", 0.9202, 0.7537, 0.8146], ["O", 0.1452, 0.098, 0.8124], ["O", 0.4217, 0.7148, 0.8177], ["O", 0.007, 0.7448, 0.8728], ["Ta", 0.8764, 0.0721, 0.9329], ["O", 0.1918, 0.8276, 0.9654], ["O", 0.5137, 0.5259, 0.9625], ["O", 0.2911, 0.7245, 0.8641]]}, "structure_after_r2scan": {"lattice_angstrom": [[9.228, 5.328, 0.0], [-9.228, 5.328, 0.0], [0.0, 0.0, 46.462]], "sites_fractional": [["Si", 0.9985, 0.4985, 0.5902], ["Si", 0.1638, 0.8284, 0.5902], ["Si", 0.0062, 0.0017, 0.5899], ["Si", 0.1681, 0.3305, 0.5914], ["Si", 0.3318, 0.6638, 0.5917], ["Si", 0.3386, 0.1698, 0.5889], ["Si", 0.5015, 0.5009, 0.5881], ["Si", 0.6665, 0.8343, 0.5917], ["Si", 0.5006, 0.0011, 0.5896], ["Si", 0.6665, 0.3351, 0.5877], ["Si", 0.8342, 0.6677, 0.5889], ["Si", 0.8318, 0.1692, 0.5894], ["C", 0.166, 0.664, 0.5768], ["C", 0.3313, 0.9984, 0.577], ["C", 0.1699, 0.1673, 0.5763], ["C", 0.3327, 0.4989, 0.5771], ["C", 0.4992, 0.832, 0.5772], ["C", 0.5014, 0.3345, 0.5749], ["C", 0.668, 0.669, 0.5765], ["C", 0.8363, 0.0021, 0.5779], ["C", 0.6665, 0.1678, 0.5755], ["C", 0.8343, 0.5006, 0.5758], ["C", 0.001, 0.8342, 0.5762], ["C", 0.0017, 0.3336, 0.5772], ["Si", 0.1666, 0.666, 0.536], ["Si", 0.3323, 0.9992, 0.5359], ["Si", 0.1672, 0.1668, 0.5357], ["Si", 0.3328, 0.4999, 0.5361], ["Si", 0.4995, 0.8325, 0.5364], ["Si", 0.5, 0.3333, 0.5349], ["Si", 0.6669, 0.6675, 0.5358], ["Si", 0.8339, 0.0003, 0.5363], ["Si", 0.6666, 0.1667, 0.5353], ["Si", 0.8337, 0.5001, 0.5354], ["Si", 0.0004, 0.8337, 0.5356], ["Si", 0.0007, 0.3336, 0.5361], ["C", 0.1667, 0.5, 0.5222], ["C", 0.3333, 0.8333, 0.5222], ["C", 0.1667, 1.0, 0.5222], ["C", 0.3333, 0.3333, 0.5222], ["C", 0.5, 0.6667, 0.5222], ["C", 0.5, 0.1667, 0.5222], ["C", 0.6667, 0.5, 0.5222], ["C", 0.8333, 0.8333, 0.5222], ["C", 0.6667, 1.0, 0.5222], ["C", 0.8333, 0.3333, 0.5222], ["C", 0.0, 0.6667, 0.5222], ["C", 0.0, 0.1667, 0.5222], ["Si", 0.1667, 0.5, 0.4814], ["Si", 0.3333, 0.8333, 0.4814], ["Si", 0.1667, 1.0, 0.4814], ["Si", 0.3333, 0.3333, 0.4814], ["Si", 0.5, 0.6667, 0.4814], ["Si", 0.5, 0.1667, 0.4814], ["Si", 0.6667, 0.5, 0.4814], ["Si", 0.8333, 0.8333, 0.4814], ["Si", 0.6667, 1.0, 0.4814], ["Si", 0.8333, 0.3333, 0.4814], ["Si", 0.0, 0.6667, 0.4814], ["Si", 0.0, 0.1667, 0.4814], ["C", 0.1667, 0.6667, 0.4679], ["C", 0.3333, 0.0, 0.4679], ["C", 0.1667, 0.1667, 0.4679], ["C", 0.3333, 0.5, 0.4679], ["C", 0.5, 0.8333, 0.4679], ["C", 0.5, 0.3333, 0.4679], ["C", 0.6667, 0.6667, 0.4679], ["C", 0.8333, 0.0, 0.4679], ["C", 0.6667, 0.1667, 0.4679], ["C", 0.8333, 0.5, 0.4679], ["C", 0.0, 0.8333, 0.4679], ["C", 0.0, 0.3333, 0.4679], ["Si", 0.1667, 0.6667, 0.4272], ["Si", 0.3333, 0.0, 0.4272], ["Si", 0.1667, 0.1667, 0.4272], ["Si", 0.3333, 0.5, 0.4272], ["Si", 0.5, 0.8333, 0.4272], ["Si", 0.5, 0.3333, 0.4272], ["Si", 0.6667, 0.6667, 0.4272], ["Si", 0.8333, 0.0, 0.4272], ["Si", 0.6667, 0.1667, 0.4272], ["Si", 0.8333, 0.5, 0.4272], ["Si", 0.0, 0.8333, 0.4272], ["Si", 0.0, 0.3333, 0.4272], ["C", 1.0, 0.5, 0.4138], ["C", 0.1667, 0.8333, 0.4138], ["C", 0.0, 0.0, 0.4138], ["C", 0.1667, 0.3333, 0.4138], ["C", 0.3333, 0.6667, 0.4138], ["C", 0.3333, 0.1667, 0.4138], ["C", 0.5, 0.5, 0.4138], ["C", 0.6667, 0.8333, 0.4138], ["C", 0.5, 1.0, 0.4138], ["C", 0.6667, 0.3333, 0.4138], ["C", 0.8333, 0.6667, 0.4138], ["C", 0.8333, 0.1667, 0.4138], ["Si", 1.0, 0.5, 0.373], ["Si", 0.1667, 0.8333, 0.373], ["Si", 0.0, 0.0, 0.373], ["Si", 0.1667, 0.3333, 0.373], ["Si", 0.3333, 0.6667, 0.373], ["Si", 0.3333, 0.1667, 0.373], ["Si", 0.5, 0.5, 0.373], ["Si", 0.6667, 0.8333, 0.373], ["Si", 0.5, 1.0, 0.373], ["Si", 0.6667, 0.3333, 0.373], ["Si", 0.8333, 0.6667, 0.373], ["Si", 0.8333, 0.1667, 0.373], ["C", 0.1667, 0.6667, 0.3595], ["C", 0.3333, 0.0, 0.3595], ["C", 0.1667, 0.1667, 0.3595], ["C", 0.3333, 0.5, 0.3595], ["C", 0.5, 0.8333, 0.3595], ["C", 0.5, 0.3333, 0.3595], ["C", 0.6667, 0.6667, 0.3595], ["C", 0.8333, 0.0, 0.3595], ["C", 0.6667, 0.1667, 0.3595], ["C", 0.8333, 0.5, 0.3595], ["C", 0.0, 0.8333, 0.3595], ["C", 0.0, 0.3333, 0.3595], ["H", 0.1667, 0.6667, 0.3364], ["H", 0.3333, 0.0, 0.3364], ["H", 0.1667, 0.1667, 0.3364], ["H", 0.3333, 0.5, 0.3364], ["H", 0.5, 0.8333, 0.3364], ["H", 0.5, 0.3333, 0.3364], ["H", 0.6667, 0.6667, 0.3364], ["H", 0.8333, 0.0, 0.3364], ["H", 0.6667, 0.1667, 0.3364], ["H", 0.8333, 0.5, 0.3364], ["H", 0.0, 0.8333, 0.3364], ["H", 0.0, 0.3333, 0.3364], ["Si", 0.9993, 0.4981, 0.0027], ["Si", 0.1681, 0.8327, 0.9997], ["Si", 0.9967, 0.0044, 0.9979], ["Si", 0.1677, 0.3323, 0.9987], ["Si", 0.3311, 0.665, 0.0013], ["Si", 0.3312, 0.1646, 0.9992], ["Si", 0.5027, 0.5034, 0.9978], ["Si", 0.6652, 0.8328, 0.0041], ["Si", 0.4981, 0.9971, 0.0004], ["Si", 0.664, 0.3335, 0.0001], ["Si", 0.8311, 0.6636, 0.9988], ["Si", 0.8331, 0.1672, 0.9993], ["C", 0.1652, 0.6664, 0.0144], ["C", 0.3329, 0.9993, 0.0134], ["C", 0.1649, 0.1651, 0.013], ["C", 0.335, 0.4998, 0.0124], ["C", 0.4973, 0.8324, 0.0149], ["C", 0.4982, 0.3346, 0.0126], ["C", 0.6672, 0.665, 0.0138], ["C", 0.8327, 0.0017, 0.0139], ["C", 0.6653, 0.1663, 0.0122], ["C", 0.832, 0.499, 0.0138], ["C", 0.9991, 0.8346, 0.0105], ["C", 0.0003, 0.3315, 0.0136], ["Si", 0.1667, 0.6669, 0.0546], ["Si", 0.3331, 0.9998, 0.054], ["Si", 0.166, 0.1661, 0.0536], ["Si", 0.3341, 0.4995, 0.0537], ["Si", 0.4988, 0.8332, 0.0549], ["Si", 0.4993, 0.3341, 0.0536], ["Si", 0.6663, 0.6651, 0.0543], ["Si", 0.8343, 0.0013, 0.0543], ["Si", 0.6664, 0.1665, 0.0538], ["Si", 0.8326, 0.4999, 0.0543], ["Si", 0.9999, 0.8339, 0.0531], ["Si", 0.0001, 0.3322, 0.0541], ["C", 0.1667, 0.5, 0.0676], ["C", 0.3333, 0.8333, 0.0676], ["C", 0.1667, 1.0, 0.0676], ["C", 0.3333, 0.3333, 0.0676], ["C", 0.5, 0.6667, 0.0676], ["C", 0.5, 0.1667, 0.0676], ["C", 0.6667, 0.5, 0.0676], ["C", 0.8333, 0.8333, 0.0676], ["C", 0.6667, 1.0, 0.0676], ["C", 0.8333, 0.3333, 0.0676], ["C", 0.0, 0.6667, 0.0676], ["C", 0.0, 0.1667, 0.0676], ["Si", 0.1667, 0.5, 0.1084], ["Si", 0.3333, 0.8333, 0.1084], ["Si", 0.1667, 1.0, 0.1084], ["Si", 0.3333, 0.3333, 0.1084], ["Si", 0.5, 0.6667, 0.1084], ["Si", 0.5, 0.1667, 0.1084], ["Si", 0.6667, 0.5, 0.1084], ["Si", 0.8333, 0.8333, 0.1084], ["Si", 0.6667, 1.0, 0.1084], ["Si", 0.8333, 0.3333, 0.1084], ["Si", 0.0, 0.6667, 0.1084], ["Si", 0.0, 0.1667, 0.1084], ["C", 0.1667, 0.6667, 0.122], ["C", 0.3333, 0.0, 0.122], ["C", 0.1667, 0.1667, 0.122], ["C", 0.3333, 0.5, 0.122], ["C", 0.5, 0.8333, 0.122], ["C", 0.5, 0.3333, 0.122], ["C", 0.6667, 0.6667, 0.122], ["C", 0.8333, 0.0, 0.122], ["C", 0.6667, 0.1667, 0.122], ["C", 0.8333, 0.5, 0.122], ["C", 0.0, 0.8333, 0.122], ["C", 0.0, 0.3333, 0.122], ["Si", 0.1667, 0.6667, 0.1626], ["Si", 0.3333, 0.0, 0.1626], ["Si", 0.1667, 0.1667, 0.1626], ["Si", 0.3333, 0.5, 0.1626], ["Si", 0.5, 0.8333, 0.1626], ["Si", 0.5, 0.3333, 0.1626], ["Si", 0.6667, 0.6667, 0.1626], ["Si", 0.8333, 0.0, 0.1626], ["Si", 0.6667, 0.1667, 0.1626], ["Si", 0.8333, 0.5, 0.1626], ["Si", 0.0, 0.8333, 0.1626], ["Si", 0.0, 0.3333, 0.1626], ["C", 1.0, 0.5, 0.176], ["C", 0.1667, 0.8333, 0.176], ["C", 0.0, 0.0, 0.176], ["C", 0.1667, 0.3333, 0.176], ["C", 0.3333, 0.6667, 0.176], ["C", 0.3333, 0.1667, 0.176], ["C", 0.5, 0.5, 0.176], ["C", 0.6667, 0.8333, 0.176], ["C", 0.5, 1.0, 0.176], ["C", 0.6667, 0.3333, 0.176], ["C", 0.8333, 0.6667, 0.176], ["C", 0.8333, 0.1667, 0.176], ["Si", 1.0, 0.5, 0.2168], ["Si", 0.1667, 0.8333, 0.2168], ["Si", 0.0, 0.0, 0.2168], ["Si", 0.1667, 0.3333, 0.2168], ["Si", 0.3333, 0.6667, 0.2168], ["Si", 0.3333, 0.1667, 0.2168], ["Si", 0.5, 0.5, 0.2168], ["Si", 0.6667, 0.8333, 0.2168], ["Si", 0.5, 1.0, 0.2168], ["Si", 0.6667, 0.3333, 0.2168], ["Si", 0.8333, 0.6667, 0.2168], ["Si", 0.8333, 0.1667, 0.2168], ["C", 0.1667, 0.6667, 0.2303], ["C", 0.3333, 0.0, 0.2303], ["C", 0.1667, 0.1667, 0.2303], ["C", 0.3333, 0.5, 0.2303], ["C", 0.5, 0.8333, 0.2303], ["C", 0.5, 0.3333, 0.2303], ["C", 0.6667, 0.6667, 0.2303], ["C", 0.8333, 0.0, 0.2303], ["C", 0.6667, 0.1667, 0.2303], ["C", 0.8333, 0.5, 0.2303], ["C", 0.0, 0.8333, 0.2303], ["C", 0.0, 0.3333, 0.2303], ["H", 0.1667, 0.6667, 0.2534], ["H", 0.3333, 0.0, 0.2534], ["H", 0.1667, 0.1667, 0.2534], ["H", 0.3333, 0.5, 0.2534], ["H", 0.5, 0.8333, 0.2534], ["H", 0.5, 0.3333, 0.2534], ["H", 0.6667, 0.6667, 0.2534], ["H", 0.8333, 0.0, 0.2534], ["H", 0.6667, 0.1667, 0.2534], ["H", 0.8333, 0.5, 0.2534], ["H", 0.0, 0.8333, 0.2534], ["H", 0.0, 0.3333, 0.2534], ["O", 0.3097, 0.218, 0.8697], ["O", 0.9139, 0.889, 0.863], ["Ta", 0.5257, 0.3764, 0.6519], ["O", 0.5005, 0.9645, 0.7978], ["Ta", 0.0294, 0.8928, 0.7889], ["O", 0.0658, 0.1168, 0.9074], ["O", 0.6627, 0.345, 0.9648], ["O", 0.9332, 0.31, 0.676], ["O", 0.2812, 0.7197, 0.7447], ["O", 0.1671, 0.6541, 0.9162], ["O", 0.4673, 0.7571, 0.9186], ["Ta", 0.402, 0.6271, 0.7309], ["O", 0.5361, 0.3591, 0.9093], ["O", 0.8139, 0.1303, 0.8341], ["Ta", 0.2213, 0.7825, 0.8762], ["O", 0.7005, 0.1083, 0.739], ["O", 0.849, 0.6692, 0.6239], ["O", 0.9604, 0.4463, 0.7511], ["O", 0.507, 0.4901, 0.6232], ["Ta", 0.3426, 0.7722, 0.7848], ["O", 0.8359, 0.1676, 0.9637], ["O", 0.8201, 0.1804, 0.6249], ["La", 0.8296, 0.9964, 0.6596], ["O", 0.339, 0.4847, 0.7678], ["O", 0.3562, 0.1898, 0.6247], ["O", 0.0298, 0.0096, 0.6259], ["Ta", 0.7357, 0.6774, 0.7035], ["O", 0.0776, 0.9356, 0.7507], ["O", 0.9261, 0.7578, 0.6809], ["Ta", 0.4925, 0.6978, 0.8526], ["O", 0.7164, 0.5128, 0.8616], ["La", 0.1492, 0.8337, 0.7165], ["Ta", 0.1301, 0.4301, 0.7652], ["La", 0.3843, 0.854, 0.6577], ["O", 0.0656, 0.1433, 0.678], ["O", 0.0009, 0.4977, 0.9674], ["Ta", 0.7816, 0.2915, 0.6544], ["O", 0.7124, 0.461, 0.7823], ["Ta", 0.6211, 0.7466, 0.9336], ["O", 0.5903, 0.2569, 0.674], ["Ta", 0.6875, 0.4827, 0.9358], ["O", 0.5752, 0.5971, 0.7321], ["Ta", 0.5978, 0.1339, 0.7099], ["O", 0.5769, 0.8977, 0.864], ["O", 0.6614, 0.3404, 0.6236], ["La", 0.7516, 0.0311, 0.7812], ["O", 0.6358, 0.3174, 0.728], ["O", 0.5024, 0.0111, 0.6241], ["O", 0.4135, 0.9833, 0.7118], ["O", 0.6728, 0.0856, 0.6767], ["Ta", 0.1898, 0.1213, 0.6544], ["La", 0.3888, 0.0968, 0.8153], ["O", 0.7426, 0.8479, 0.7014], ["O", 0.3269, 0.6707, 0.9661], ["Ta", 0.0103, 0.4824, 0.9285], ["O", 0.1368, 0.6746, 0.6764], ["O", 0.6203, 0.546, 0.6752], ["O", 0.3304, 0.9169, 0.9066], ["O", 0.4851, 0.9755, 0.9646], ["O", 0.6525, 0.8245, 0.9696], ["O", 0.9815, 0.0236, 0.9628], ["Ta", 0.9806, 0.6602, 0.6515], ["O", 0.8546, 0.6421, 0.7325], ["O", 0.7724, 0.9237, 0.9201], ["O", 0.6905, 0.6417, 0.9132], ["O", 0.2199, 0.8584, 0.7878], ["O", 0.2823, 0.9178, 0.848], ["Ta", 0.7931, 0.4578, 0.7487], ["O", 0.3211, 0.6555, 0.627], ["O", 0.3311, 0.1611, 0.9646], ["O", 0.7969, 0.1464, 0.8956], ["O", 0.0314, 0.3314, 0.9171], ["La", 0.2952, 0.2762, 0.9295], ["O", 0.8125, 0.6424, 0.9636], ["O", 0.4546, 0.5187, 0.8705], ["O", 0.8376, 0.4689, 0.9157], ["La", 0.0581, 0.1237, 0.8572], ["O", 0.6727, 0.8423, 0.6264], ["La", 0.5746, 0.5856, 0.7891], ["O", 0.1481, 0.8054, 0.6256], ["O", 0.167, 0.3152, 0.6265], ["O", 0.5168, 0.7734, 0.7627], ["O", 0.576, 0.1978, 0.8568], ["O", 0.6675, 0.7072, 0.837], ["Ta", 0.8586, 0.7023, 0.8508], ["O", 0.2214, 0.9892, 0.6736], ["O", 0.4113, 0.6768, 0.6926], ["O", 0.9825, 0.4928, 0.6263], ["Ta", 0.34, 0.8268, 0.9421], ["O", 0.0176, 0.249, 0.7793], ["O", 0.2049, 0.4607, 0.7237], ["Ta", 0.6863, 0.1022, 0.8634], ["O", 0.4813, 0.3608, 0.8234], ["O", 0.17, 0.3287, 0.9639], ["La", 0.1836, 0.4524, 0.6673], ["O", 0.8455, 0.878, 0.7856], ["O", 0.3481, 0.3102, 0.6709], ["Ta", 0.5068, 0.3677, 0.8636], ["O", 0.1752, 0.5753, 0.7937], ["O", 0.8343, 0.4838, 0.6687], ["O", 0.9323, 0.7162, 0.8136], ["O", 0.1371, 0.0541, 0.812], ["O", 0.4317, 0.6867, 0.815], ["O", 0.0177, 0.6985, 0.871], ["Ta", 0.9191, 0.1096, 0.9322], ["O", 0.1894, 0.8274, 0.9643], ["O", 0.5205, 0.5172, 0.9606], ["O", 0.2984, 0.6684, 0.8644]]}, "definitions": "The barrier for holes is the channel's valence edge less the insulator's, and that for electrons is the insulator's conduction edge less the channel's. By our own rule, the glass's valence edge passes over one filled level for every 20 anions, which in oxides usually puts it 0.2 to 0.7 eV under the highest, and with nitrogen can put it further. Its conduction edge passes over up to as many empty levels that are spread over fewer than ten atoms.", "notes_on_the_results": {"known_limit": "Against 12 measured cases on GaN and SiC, ten of this method's conduction edges were within about 0.8 eV, as often high as low. MgO's was about 3 eV too low, and that of an oxide of Al and Ti 1.5 eV too high. So a change in the barrier for electrons between insulators was no better than predicting none. "}, "run_times": ["r²SCAN and HSE06 on the channel's crystal (8 atoms): 8 s on 16 vCPUs (Intel Xeon).", "melt, quench and vibrations of the glass with PET-MAD, 6 runs (96 atoms): 793 to 2,011 s each on 4 vCPUs (AMD EPYC, Intel Xeon).", "r²SCAN relaxation of the glass in the DFT code, 6 runs (96 atoms): 142 to 574 s each on 16 vCPUs (AMD EPYC, Intel Xeon).", "levels of the glass in the DFT code, once with HSE06 and twice with dielectric-dependent PBE0, 6 runs (96 atoms): 222 to 411 s each on 16 vCPUs (AMD EPYC, Intel Xeon).", "melt and quench of the insulator on the channel with PET-MAD, 10 runs (276 atoms): 872 to 1,686 s each on 16 vCPUs (AMD EPYC, Intel Xeon).", "r²SCAN relaxation of the stack in the DFT code, 10 runs (372 atoms): 216 to 773 s each on 16 vCPUs (AMD EPYC, Intel Xeon)."]}